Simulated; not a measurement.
{"formula": "VO2", "space_group": "Pnma", "property": "vacancy", "of": {"defect": "O vacancy", "site": ["O", "4c", 0.4481, 0.25, 0.5818], "charge": 0}, "method": {"name": "r²SCAN+U (U = 1 eV on V) supercell, relaxed in a fixed cell", "program": "dft", "known_error": ""}, "notes": ["It is in a ferromagnetic supercell of 72 atoms that repeats every 10.5 Å.", "With a U, the energy of elemental O has a shift that is fitted to measured formation enthalpies.", "In the compound the chemical potential of O is at most its element's, and wherever it is lower, the vacancy costs less by as much.", "Only the neutral defect was calculated, though in a crystal with a gap a charged one may cost less.", "An element's sites are numbered in the order in which the structure lists them.", "The remaining notes are on the crystal's structure and ground state.", "A crystal with this formula and space group has been made, but this one began from another, predicted structure, and needn't have the same arrangement of atoms.", "r²SCAN+U can choose the wrong magnetic order, or give one to a crystal that really has none.", "A U can give moments to a compound with one d electron that really has none, as it does the metal SrVO₃, and VO₂, whose ions really pair."], "caution": "The crystal's structure or ground state is in some doubt; see the notes after the results.", "structure": {"cell": {"a": 5.634, "b": 3.65, "c": 8.867}, "sites": [["V", "4c", -0.0284, 0.25, 0.1321], ["O", "4c", 0.203, 0.25, 0.2884], ["O", "4c", 0.4481, 0.25, 0.5818]], "relaxed_in": "r²SCAN+U (U = 1 eV on V)", "starting_structure": "a calculated one from the Alexandria database"}, "values": {"formation_energy_with_its_atom_put_in_its_element_eV": 4.79, "element_as": "O₂'s fitted energy", "change_of_net_moment_muB": 2.0}, "ground_state": {"method": "r²SCAN+U", "program": "dft", "energy_above_hull_meV_per_atom": 29, "magnetic_order": "ferromagnetic"}, "notes_on_the_results": {"notes": ["Of the sites that DFT relaxed, the cheapest is O2.", "Relaxing moves the nearest atoms: 3 V by 0.17 Å outwards on average. The only distance that shortens by 0.4 Å or more, to under 3.6 Å, is O–O, from 3.65 to 3.22 Å.", "The crystal's gap in r²SCAN+U is 0.74 eV, and the vacancy leaves 2.0 electrons in it, about 0.4 eV above the valence band.", "Taken as a simple anion's, the vacancy frees two electrons. A U can hold them on single atoms, so relaxations were started with them on chosen atoms, and with none chosen. In the lowest, they go mainly to 3 V at 1.9 Å from the empty site. The moment within those atoms' spheres is 1.0 to 1.1 μB, against 0.8 in the crystal. Of the three starts, two ended in that state. The start with none chosen ended with them partly on 2 V at 1.9 Å, 0.02 eV higher. Other placements may be lower.", "A learned potential (PET-OMat) gave DFT its first guesses, and found no other low minimum by pushing the atoms around this vacancy. Also relaxed: O1, 0.33 eV higher (its largest move is V's 0.34 Å and its highest filled level lies about 0.2 eV above the valence band).", "The remaining notes are on the crystal's structure and ground state.", "The crystal's relaxation moved far from the starting structure.", "The crystal lies 29 meV per atom above another structure of this formula, one from our own calculations in space group P2_1/c.", "Another structure of this formula, a measured one (COD 3000344) in space group P2_1/c, lies 20 meV per atom below the crystal.", "The gap depends on the magnetic order: on the k-points of the final runs in r²SCAN+U, an order with opposed spins at +13.6 meV per V has a gap about 0.5 eV wider than the given order's."]}, "run_times": {"this_property": ["The learned potential PET-OMat, relaxations of a supercell with a vacancy (71 atoms, 2 defect positions): 3.2 min on 16 vCPUs (AMD EPYC).", "r²SCAN+U relaxation in a fixed cell, 7 runs (16 k-points, spin-polarised): from 2.0 min (71 atoms, 6 steps) to 3.6 min (71 atoms, 7 steps) on 16 vCPUs, summing to 21 min.", "r²SCAN+U single point (12 atoms, 96 k-points, spin-polarised): 16 s on 4 vCPUs (AMD EPYC).", "r²SCAN+U single point, 2 runs (spin-polarised): 8 s (12 atoms, 288 k-points) and 2.4 min (71 atoms, 48 k-points) on 16 vCPUs (AMD EPYC).", "Together these used 7.0 vCPU-hours.", "Its runs, timed or not, include those on the perfect crystal, but not any shared ones behind its element's energy."]}}